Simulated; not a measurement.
{"formula": "Zn3GaAl12", "space_group": "P4/mmm", "property": "electric field gradients and quadrupole couplings", "method": {"name": "r²SCAN", "program": "dft", "known_error": "In our tests on 74 crystals, 83 quadrupole couplings of various elements lay typically 10% from the measured ones, and within 25% four times in five, though small ones can be far off."}, "notes": ["The gradients are for atoms at rest. Vzz is the tensor's principal value of largest size. A coupling is the size of eQVzz/h, for the isotope's tabulated quadrupole moment Q (Stone, IAEA, INDC(NDS)-0833, 2021). A site's number counts its element's sites in the structure's order."], "caution": "Some of these results are doubtful; see the notes after them.", "values": {"sites": {"Zn1": {"Vzz_1e21_V_per_m2": null}, "Zn2": {"Vzz_1e21_V_per_m2": null}, "Ga": {"Vzz_1e21_V_per_m2": null}, "Al1": {"Vzz_1e21_V_per_m2": -0.55, "asymmetry": 0.0, "Vzz_axis": "along c", "isotope": "27Al", "quadrupole_coupling_size_MHz": 1.94, "highest_NQR_line_MHz": 0.583}, "Al2": {"Vzz_1e21_V_per_m2": -0.74, "asymmetry": 0.0, "Vzz_axis": "along c", "isotope": "27Al", "quadrupole_coupling_size_MHz": 2.62, "highest_NQR_line_MHz": 0.785}, "Al3": {"Vzz_1e21_V_per_m2": -0.58, "asymmetry": 0.0, "Vzz_axis": "along c", "isotope": "27Al", "quadrupole_coupling_size_MHz": 2.06, "highest_NQR_line_MHz": 0.618}, "Al4": {"Vzz_1e21_V_per_m2": -0.61, "asymmetry": 0.05, "Vzz_axis": "at right angles to c", "isotope": "27Al", "quadrupole_coupling_size_MHz": 2.18, "highest_NQR_line_MHz": 0.653}, "Al5": {"Vzz_1e21_V_per_m2": -0.6, "asymmetry": 0.14, "Vzz_axis": "at right angles to c", "isotope": "27Al", "quadrupole_coupling_size_MHz": 2.14, "highest_NQR_line_MHz": 0.639}}}, "structure": {"cell": {"a": 3.981, "c": 15.924}, "sites": [["Zn", "1a", 0, 0, 0], ["Zn", "2g", 0, 0, 0.2493], ["Ga", "1b", 0, 0, 0.5], ["Al", "1c", 0.5, 0.5, 0], ["Al", "1d", 0.5, 0.5, 0.5], ["Al", "2h", 0.5, 0.5, 0.2485], ["Al", "4i", 0, 0.5, 0.1243], ["Al", "4i", 0, 0.5, 0.3725]], "relaxed_in": "r²SCAN", "starting_structure": "a calculated one from the Alexandria database"}, "ground_state": {"method": "r²SCAN", "program": "dft", "energy_above_hull_meV_per_atom": 41, "magnetic_order": "none"}, "notes_on_the_results": {"notes": ["In 10²¹ V/m², Vzz comes out as +0.02 (asymmetry 0.00) at Zn1, −0.06 (asymmetry 0.00) at Zn2 and +0.37 (asymmetry 0.00) at Ga. That isn't given as a value, since it changes much with the k-points.", "At Al1, a coarser mesh of k-points changes the gradient by 14%.", "At Al2, a coarser mesh of k-points changes the gradient by 9%.", "At Al3, a coarser mesh of k-points changes the gradient by 10%.", "At Al4, a coarser mesh of k-points changes the gradient by 9%.", "At Al5, a coarser mesh of k-points changes the gradient by 6%.", "By Löwdin's projections, Al2's p orbital along the axis of Vzz holds 0.67 electrons, and the two across it 0.64 each on average; Al4's p orbital along the axis of Vzz holds 0.69 electrons, and the two across it 0.81 each on average; Al5's p orbital along the axis of Vzz holds 0.69 electrons, and the two across it 0.73 each on average. These counts move charge from anions to cations, so they compare only between sites with like neighbours, and to about 0.03 electron. In our tests an imbalance of under 0.2 electron followed the gradient poorly."]}, "run_times": {"this_property": ["r²SCAN single point with electric field gradients (16 atoms, 768 k-points): 9 s on 16 vCPUs (AMD EPYC).", "r²SCAN single point with electric field gradients (16 atoms, 392 k-points): 22 s on 4 vCPUs (AMD EPYC).", "r²SCAN single point (16 atoms, 864 k-points): 14 s on 16 vCPUs (AMD EPYC).", "Together these used 7.6 vCPU-minutes."]}}